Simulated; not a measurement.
{"formula": "YPt6B2", "space_group": "P6/mmm", "property": "electric field gradients and quadrupole couplings", "method": {"name": "r²SCAN", "program": "dft", "known_error": "These runs use's own PAW data, which differ from the ground state's."}, "notes": ["The gradients are for atoms at rest. Vzz is the tensor's principal value of largest size. A coupling is the size of eQVzz/h, for the isotope's tabulated quadrupole moment Q (Stone, IAEA, INDC(NDS)-0833, 2021).", "Spin–orbit coupling is left out, which can move the gradients at and beside Pt. In our tests it moved some heavy elements' by next to nothing, and Bi's in Bi₂Se₃ by over half.", "We haven't compared a gradient at Pt with measurement, so the known error doesn't cover it."], "caution": "Some of these results are doubtful; see the notes after them.", "values": {"sites": {"Y": {"Vzz_1e21_V_per_m2": 9.95, "asymmetry": 0.0}, "Pt": {"Vzz_1e21_V_per_m2": 16.2, "asymmetry": 0.24, "Vzz_axis": "at right angles to c"}, "B": {"Vzz_1e21_V_per_m2": -0.12, "asymmetry": 0.0, "isotope": "11B", "quadrupole_coupling_size_MHz": 0.114, "highest_NQR_line_MHz": 0.057}}}, "structure": {"cell": {"a": 5.547, "c": 5.523}, "sites": [["Y", "1a", 0, 0, 0], ["Pt", "6i", 0.5, 0, 0.2454], ["B", "2d", "1/3", "2/3", 0.5]], "relaxed_in": "r²SCAN", "starting_structure": "a guess, made by putting other elements into another crystal's structure, and relaxing or resizing it with learned potentials"}, "ground_state": {"method": "r²SCAN", "program": "dft", "energy_above_hull_meV_per_atom": 0, "magnetic_order": "none"}, "notes_on_the_results": {"notes": ["By Löwdin's projections in the DFT code, Pt's d orbitals hold 8.90 electrons, and dxy + dx²−y² − (dxz + dyz)/2 − dz² is −0.22, with z along the axis of Vzz. These counts move charge from anions to cations, so they compare only between sites with like neighbours, and to about 0.03 electron. A positive imbalance makes Vzz more positive, but uneven p orbitals, which aren't counted, often outweigh it.", "The gradient at Pt is what is left of large parts that cancel.", "At Y and B, a coarser mesh of k-points may change the gradient by up to a quarter, or by 0.04 × 10²¹ V/m² where it is small."]}, "run_times": {"this_property": ["r²SCAN single point with electric field gradients (9 atoms, 15×15×15 k-mesh): 59 s on 4 vCPUs (Intel Xeon).", "r²SCAN single point with electric field gradients on a coarser k-mesh as a check (9 atoms, 12×12×12 k-mesh): 61 s on 4 vCPUs (Intel Xeon).", "r²SCAN single point (9 atoms, 9×9×9 k-mesh): 18 s on 4 vCPUs (AMD EPYC).", "Together these used 9.2 vCPU-minutes."]}}